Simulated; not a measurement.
{"formula": "Ca3Ti2O7", "space_group": "Imm2", "property": "lattice thermal conductivity", "of": {"temperature_K": 300}, "method": {"name": "harmonic phonons by finite displacements in r²SCAN", "program": "Our DFT code for the forces and phonopy 4.13 for the interpolation, with our own scripts for the force constants and sums", "known_error": "In our tests of r²SCAN, 11 of 136 crystals with a measured structure had an imaginary mode, and in 7 crystals whose lowest mode was at 20i to 73i cm⁻¹, VASP's lay within 9 cm⁻¹ of it."}, "notes": ["Wavevectors q are in the reciprocal axes of the conventional cell.", "The remaining notes are on the crystal's structure and ground state.", "The gap in r²SCAN is typically 20 to 30% too narrow, by our tests."], "caution": "Some of these results are doubtful; see the notes after them.", "values": {"conductivity_W_per_m_K": null}, "structure": {"cell": {"a": 3.84, "b": 19.425, "c": 3.882}, "sites": [["Ca", "2a", 0, 0, 0], ["Ca", "4d", 0, 0.1851, 0.0416], ["Ti", "4d", 0, 0.3991, 0.0499], ["O", "2b", 0, 0.5, 0.0966], ["O", "4d", 0, 0.0986, 0.5791], ["O", "4d", 0, 0.3004, 0.0902], ["O", "4d", 0, 0.4007, 0.5739]], "relaxed_in": "r²SCAN", "starting_structure": "a calculated one from the Alexandria database"}, "ground_state": {"method": "r²SCAN", "program": "our DFT code", "energy_above_hull_meV_per_atom": 45, "magnetic_order": "none"}, "notes_on_the_results": {"notes": ["No conductivity was calculated, since the Boltzmann equation needs every phonon to be real.", "There are imaginary modes at 3 of the 5 wavevectors that were calculated. The lowest calculated mode is 151i cm⁻¹ at q = (1/2, 0, 1/2). It has 97% of its kinetic energy on O. O moves furthest. So the crystal would distort at 0 K, unless zero-point motion prevents it. Heat can make such a structure stable, which harmonic phonons can't show.", "The remaining notes are on the crystal's structure and ground state.", "Another structure of this formula, one from the Materials Project in space group Cmc2_1, lies 35 meV per atom below the crystal."]}, "run_times": {"this_property": ["Our DFT code, r²SCAN single point (12 atoms, 192 k-points): 16 s on 4 vCPUs (AMD EPYC).", "Our DFT code, r²SCAN single point, 97 runs: from 6 s (12 atoms, 192 k-points) to 24 s (24 atoms, 96 k-points) on 16 vCPUs, summing to 23 min.", "Our DFT code, r²SCAN DFPT permittivity and Born charges with their ground state (12 atoms, 60 k-points, further k-points of its own for the field's response): 13 s on 16 vCPUs (AMD EPYC).", "phonopy, phonon spectrum and thermal properties from given force constants (12 atoms): 6 s on 4 vCPUs (AMD EPYC).", "phonopy, phonon density of states from given force constants (12 atoms): 4 s on 4 vCPUs (AMD EPYC).", "Together these used 6.3 vCPU-hours."]}}